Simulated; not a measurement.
{"formula": "Bi2ZnCrO6", "space_group": "Cm", "property": "electric field gradients and quadrupole couplings", "method": {"name": "r²SCAN+U (U = 1 eV on Cr)", "program": "dft", "known_error": "In our tests on 74 crystals, none a known magnet or with a U, 83 quadrupole couplings lay typically 10% from the measured ones, but small ones can be far off, and in four salts with nearly degenerate d orbitals Fe's Mössbauer splittings were mostly 1.6 to 3 times too large."}, "notes": ["The gradients are for atoms at rest. Vzz is the tensor's principal value of largest size. A coupling is the size of eQVzz/h, for the isotope's tabulated quadrupole moment Q (Stone, IAEA, INDC(NDS)-0833, 2021, and for Bi arXiv:2503.19488). A site's number counts its element's sites in the structure's order. The gradients are calculated with harder PAW data than usual, which can change the gradients at elements other than Bi by about a tenth.", "Spin–orbit coupling is left out, which can move the gradients at and beside Bi. In our tests it moved some heavy elements' by next to nothing, and Bi's in Bi₂Se₃ by over half.", "The gradients are those of the magnetic state, whose order, uneven filling of the orbitals or slight distortion can give a site a gradient or an asymmetry that the structure's symmetry forbids. Where it makes a site's atoms differ, the largest is given. An NQR line leaves out the hyperfine field of that order, which would split it.", "The remaining notes are on the crystal's structure and ground state.", "In our tests on oxides, the gap in r²SCAN with a U missed measured ones by 0.5 eV on average, and was about as often too wide as too narrow.", "r²SCAN+U can choose the wrong magnetic order, or give one to a crystal that really has none."], "caution": "The crystal's structure or ground state is in some doubt; see the notes after the results.", "structure": {"cell": {"a": 7.491, "b": 7.745, "c": 5.676, "beta": 128.7}, "sites": [["Bi", "4b", 0, 0.2286, 0], ["Zn", "2a", 0.4852, 0, 0.4655], ["Cr", "2a", 0.9248, 0, 0.3808], ["O", "2a", 0.0972, 0, 0.7745], ["O", "2a", 0.1541, 0, 0.321], ["O", "2a", 0.638, 0, 0.2645], ["O", "2a", 0.7406, 0, 0.8858], ["O", "4b", 0.3993, 0.2484, 0.307]], "relaxed_in": "r²SCAN+U (U = 1 eV on Cr)", "starting_structure": "a calculated one from the Alexandria database"}, "values": {"sites": {"Bi": {"Vzz_1e21_V_per_m2": -23.8, "asymmetry": 0.55, "Vzz_axis": "at 24° to its shortest bond (to O)", "isotope": "209Bi", "quadrupole_coupling_size_MHz": 242, "highest_NQR_line_MHz": 39.4}, "Zn": {"Vzz_1e21_V_per_m2": 3.42, "asymmetry": 0.72, "isotope": "67Zn", "quadrupole_coupling_size_MHz": 10.1, "highest_NQR_line_MHz": 2.79}, "Cr": {"Vzz_1e21_V_per_m2": -7.38, "asymmetry": 0.48, "isotope": "53Cr", "quadrupole_coupling_size_MHz": 26.8, "highest_NQR_line_MHz": 13.9}, "O1": {"Vzz_1e21_V_per_m2": -4.17, "asymmetry": 0.5, "isotope": "17O", "quadrupole_coupling_size_MHz": 2.58, "highest_NQR_line_MHz": 0.742}, "O2": {"Vzz_1e21_V_per_m2": -2.36, "asymmetry": 0.07, "isotope": "17O", "quadrupole_coupling_size_MHz": 1.46, "highest_NQR_line_MHz": 0.438}, "O3": {"Vzz_1e21_V_per_m2": 3.62, "asymmetry": 0.07, "isotope": "17O", "quadrupole_coupling_size_MHz": 2.24, "highest_NQR_line_MHz": 0.671}, "O4": {"Vzz_1e21_V_per_m2": 3.06, "asymmetry": 0.68, "isotope": "17O", "quadrupole_coupling_size_MHz": 1.89, "highest_NQR_line_MHz": 0.528}, "O5": {"Vzz_1e21_V_per_m2": -1.96, "asymmetry": 0.21, "isotope": "17O", "quadrupole_coupling_size_MHz": 1.21, "highest_NQR_line_MHz": 0.361}}}, "ground_state": {"method": "r²SCAN+U", "program": "dft", "energy_above_hull_meV_per_atom": 88, "magnetic_order": "antiferromagnetic"}, "notes_on_the_results": {"notes": ["By Löwdin's projections, Bi's p orbital along the axis of Vzz holds 0.62 electrons, and the two across it 0.53 each on average. These counts move charge from anions to cations, so they compare only between sites with like neighbours, and to about 0.03 electron. In our tests an imbalance of under 0.2 electron followed the gradient poorly.", "The remaining notes are on the crystal's structure and ground state.", "The electrons with a U may settle in several states, and this is the lowest that a search found in this cell."]}, "run_times": {"this_property": ["r²SCAN+U single point with electric field gradients (20 atoms, 150 k-points, spin-polarised, 800 eV cutoff): 2.0 min on 16 vCPUs (AMD EPYC).", "r²SCAN+U single point (20 atoms, 150 k-points, spin-polarised): 65 s on 16 vCPUs (AMD EPYC).", "Together these used 50 vCPU-minutes."]}}